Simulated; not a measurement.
{"formula": "K2MgNp3O12", "space_group": "C2/m", "property": "band gap", "method": {"name": "HSE06, without phonons or spin–orbit coupling", "program": "dft", "known_error": "We have no test on such magnets, and in our tests on four magnetic dioxides of actinides HSE06 missed the measured gap by 0.3 eV on average."}, "notes": ["The least direct gap is taken within one spin.", "HSE06 with spin–orbit coupling isn't set up here for magnets.", "Spin–orbit coupling, which is left out, splits a partly filled f shell, and may change this gap markedly.", "Coordinates of k are in the reciprocal axes of the conventional cell.", "The remaining notes are on the crystal's structure and ground state.", "A partly filled 5f shell has several states in r²SCAN, and a calculation can end in one that is up to 0.1 eV per atom above the lowest, with another gap and another ranking of the magnetic orders. An order of the 5f electrons can distort a crystal far more here than it really does: in our tests it strained a cubic one by 3.5%.", "The ground state's moments on neptunium are the spins alone, without the orbital moments that spin–orbit coupling brings. The real moments on neptunium, and their order, may be quite different, or they may vanish.", "r²SCAN puts the filled 5f levels of neptunium too high and the empty ones too low, so the real gap may be much wider than r²SCAN's, as it was by 1.5 to 2 eV in our tests of three dioxides.", "The ground state's two gaps alone don't show whether spin–orbit coupling has inverted the bands.", "r²SCAN can choose the wrong magnetic order, or give one to a crystal that really has none."], "caution": "The crystal's structure or ground state is in some doubt; see the notes after the results.", "structure": {"cell": {"a": 12.595, "b": 7.914, "c": 7.344, "beta": 120.68}, "sites": [["K", "4i", 0.3207, 0, 0.4904], ["Mg", "2a", 0, 0, 0], ["Np", "2c", 0, 0, 0.5], ["Np", "4e", 0.25, 0.25, 0], ["O", "4i", 0.0615, 0, 0.3165], ["O", "4i", 0.3173, 0, 0.0732], ["O", "8j", 0.1309, 0.1854, 0.0634], ["O", "8j", 0.133, 0.1962, 0.6825]], "relaxed_in": "r²SCAN", "starting_structure": "a calculated one from the Alexandria database"}, "values": {"band_gap_eV": 2.84, "gap_type": "between opposite spins", "valence_top_at": "Γ", "conduction_bottom_at": "zone-boundary point k = (1, 0, −0.5)", "least_direct_gap_eV": 2.88, "least_direct_gap_at": "Γ", "band_gap_with_spin_orbit_eV": null}, "ground_state": {"method": "r²SCAN", "program": "dft", "energy_above_hull_meV_per_atom": 76, "band_gap_eV": 0.64, "band_gap_with_spin_orbit_eV": 0.42, "magnetic_order": "ferromagnetic", "kind_of_order_is_decided_in_this_method": false}, "notes_on_the_results": {"notes": ["The valence top is in the minority spin, and the conduction bottom in the other.", "The remaining notes are on the crystal's structure and ground state.", "The crystal's relaxation moved far from the starting structure.", "The crystal's relaxation began in space group R-3m with 18 atoms in the primitive cell, and didn't keep that symmetry.", "The magnetic order is undecided, since the lowest states are too close to rank with confidence."]}, "run_times": {"this_property": ["HSE06 single point with band energies, 2 runs (18 atoms, 3×3×3 k-mesh, bands at 6 k-points, spin-polarised): 6.1 min each on 16 vCPUs (Intel Xeon).", "PBEsol+U single point, 2 runs (18 atoms, 2×2×2 k-mesh, spin-polarised): 19 to 21 s each on 4 vCPUs (Intel Xeon).", "PBEsol+U search for the lowest filling of the orbitals (18 atoms, 2×2×2 k-mesh, spin-polarised, light settings): 40 s on 4 vCPUs (Intel Xeon).", "Together these used 3.3 vCPU-hours."]}}